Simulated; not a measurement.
{"formula": "TlNpGeSe3", "space_group": "P2_1/m", "property": "electric field gradients and quadrupole couplings", "method": {"name": "r²SCAN+rVV10", "program": "dft", "known_error": "In our tests on 74 crystals, none a known magnet or with a U, 83 quadrupole couplings lay typically 10% from the measured ones, but small ones can be far off, and in four salts with nearly degenerate d orbitals Fe's Mössbauer splittings were mostly 1.6 to 3 times too large."}, "notes": ["The gradients are for atoms at rest. Vzz is the tensor's principal value of largest size. A coupling is the size of eQVzz/h, for the isotope's tabulated quadrupole moment Q (Stone, IAEA, INDC(NDS)-0833, 2021). A site's number counts its element's sites in the structure's order.", "Spin–orbit coupling is left out, which can move the gradients at and beside Tl and Np. In our tests it moved some heavy elements' by next to nothing, and Bi's in Bi₂Se₃ by over half.", "We haven't compared a gradient at Tl with measurement, so the known error doesn't cover it.", "The gradients are those of the magnetic state, whose order, uneven filling of the orbitals or slight distortion can give a site a gradient or an asymmetry that the structure's symmetry forbids. Where it makes a site's atoms differ, the largest is given. An NQR line leaves out the hyperfine field of that order, which would split it.", "The remaining notes are on the crystal's structure and ground state.", "A partly filled 5f shell has several states in r²SCAN, and a calculation can end in one that is up to 0.1 eV per atom above the lowest, with another gap and another ranking of the magnetic orders.", "The ground state's moments on neptunium are the spins alone, without the orbital moments that spin–orbit coupling brings. The real moments on neptunium, and their order, may be quite different, or they may vanish.", "r²SCAN puts the filled 5f levels of neptunium too high and the empty ones too low, so the real gap may be much wider than r²SCAN's.", "With spin–orbit coupling a gap in r²SCAN+rVV10 is usually too narrow, so it needn't be nearer the real one than the gap without.", "r²SCAN+rVV10 can choose the wrong magnetic order, or give one to a crystal that really has none."], "caution": "Some of these results are doubtful; see the notes after them.", "values": {"sites": {"Tl": {"Vzz_1e21_V_per_m2": 13.5, "asymmetry": 0.53}, "Np": {"Vzz_1e21_V_per_m2": null}, "Ge": {"Vzz_1e21_V_per_m2": -4.84, "asymmetry": 0.31, "Vzz_axis": "at 50° to its shortest bond (to Se)", "isotope": "73Ge", "quadrupole_coupling_size_MHz": 23.0, "highest_NQR_line_MHz": 3.8}, "Se1": {"Vzz_1e21_V_per_m2": -21.1, "asymmetry": 0.85}, "Se2": {"Vzz_1e21_V_per_m2": 25.2, "asymmetry": 0.28}, "Se3": {"Vzz_1e21_V_per_m2": 5.54, "asymmetry": 0.71}}}, "structure": {"cell": {"a": 9.371, "b": 4.028, "c": 9.461, "beta": 102.03}, "sites": [["Tl", "2e", 0.1897, 0.25, 0.1738], ["Np", "2e", 0.1743, 0.25, 0.6391], ["Ge", "2e", 0.5376, 0.25, 0.118], ["Se", "2e", 0.49, 0.25, 0.7111], ["Se", "2e", 0.8067, 0.25, 0.1314], ["Se", "2e", 0.8545, 0.25, 0.585]], "relaxed_in": "r²SCAN+rVV10", "starting_structure": "a calculated one from the Alexandria database"}, "ground_state": {"method": "r²SCAN+rVV10", "program": "dft", "energy_above_hull_meV_per_atom": 67, "magnetic_order": "ferromagnetic", "kind_of_order_is_decided_in_this_method": false}, "notes_on_the_results": {"notes": ["In 10²¹ V/m², Vzz comes out as −7.81 (asymmetry 0.66) at Np. That isn't given as a value, since the f shell may be partly filled, and this calculation can't be relied on for which of its orbitals are filled.", "By Löwdin's projections, Ge's p orbital along the axis of Vzz holds 0.78 electrons, and the two across it 0.68 each on average. These counts move charge from anions to cations, so they compare only between sites with like neighbours, and to about 0.03 electron. In our tests an imbalance of under 0.2 electron followed the gradient poorly.", "Where the asymmetry is near 1, Vzz's sign and axis say little.", "The remaining notes are on the crystal's structure and ground state.", "The magnetic order is undecided, since an order that lay near or below parallel spins in rougher runs has no final run on this structure.", "A distortion to a lower symmetry shifts atoms by up to 0.02 Å, which is averaged out in the structure that is given."]}, "run_times": {"this_property": ["r²SCAN+rVV10 single point with electric field gradients (24 atoms, 64 k-points, spin-polarised): 17 min on 16 vCPUs (Intel Xeon).", "r²SCAN+rVV10 single point (24 atoms, 64 k-points, spin-polarised): 14 min on 16 vCPUs (Intel Xeon).", "Together these used 8.1 vCPU-hours."]}}